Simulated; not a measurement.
{"formula": "Sc6Co2Ir", "space_group": "Immm", "property": "altermagnetism and spin splitting", "method": {"name": "r²SCAN", "program": "dft", "known_error": "Its classing of a given order agreed with a second analysis for all 137 antiferromagnets in our tests, so it is as sure as the calculated order and structure."}, "notes": ["The values leave out spin–orbit coupling.", "The remaining notes are on the crystal's structure and ground state.", "r²SCAN puts the magnetic metals Cr, Fe and Co too low in energy beside many of their compounds, so one that has been made can seem unstable, most of all where that element is among its competing phases.", "r²SCAN can give a metal moments that are too large, or that the real one lacks, and can choose the wrong order."], "structure": {"cell": {"a": 8.632, "b": 8.846, "c": 8.808}, "sites": [["Sc", "8l", 0, 0.1966, 0.1724], ["Sc", "8m", 0.3087, 0, 0.2567], ["Sc", "8n", 0.3205, 0.262, 0], ["Co", "4e", 0.1523, 0, 0], ["Co", "4i", 0, 0, 0.3802], ["Ir", "2b", 0, 0.5, 0.5], ["Ir", "2d", 0.5, 0, 0.5]], "relaxed_in": "r²SCAN", "starting_structure": "a calculated one from the Alexandria database"}, "values": {"is_altermagnet": false, "largest_spin_moment_within_a_sphere_μB": 0.76}, "ground_state": {"method": "r²SCAN", "program": "dft", "energy_above_hull_meV_per_atom": 56, "magnetic_order": "antiferromagnetic"}, "notes_on_the_results": {"notes": ["In the calculated order, spins are parallel out to 3.60 Å, and opposed in all of the Co1–Co2 pairs at 5.45 Å and in none at 5.61 Å. An element's sites are numbered as they come in the structure. The real crystal's pattern can be another.", "It isn't an altermagnet, since a translation takes one spin's atoms to the other's, which makes the two spins' bands the same at every k-point. None of the orders that were searched is one."]}}